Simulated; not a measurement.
{"formula": "LaAlGe", "space_group": "I4_1md", "property": "pair of antisites", "of": {"defect": "Al and Ge on each other's sites", "charge": 0}, "method": {"name": "r²SCAN supercell, relaxed in a fixed cell", "program": "dft", "known_error": "It wasn't checked against measurement; in our tests larger cells changed it by up to 0.52 eV, and may change it by more where the two atoms aren't neighbours or leave their sites."}, "notes": ["Two nearby atoms of unlike elements, from among Al, Ge and La, were exchanged in a supercell of 54 atoms that repeats every 11.9 Å, and all atoms were relaxed in the fixed cell."], "structure": {"cell": {"a": 4.377, "c": 14.759}, "sites": [["La", "4a", 0, 0, 0], ["Al", "4a", 0, 0, 0.4167], ["Ge", "4a", 0, 0, 0.5837]], "relaxed_in": "r²SCAN", "starting_structure": "a measured one from the Crystallography Open Database"}, "values": {"energy_to_exchange_two_nearby_atoms_eV": 0.66}, "ground_state": {"method": "r²SCAN", "program": "dft", "energy_above_hull_meV_per_atom": 0, "magnetic_order": "none"}, "notes_on_the_results": {"notes": ["The cheapest pair that stays exchanged is Al–Ge (2.46 Å), whose exchange takes 0.66 eV.", "The mean distance to the atoms that were nearest to each site goes from 2.49 to 2.52 Å with Ge on Al's site (1 Al and 2 Ge) and from 2.49 to 2.50 Å with Al on Ge's site (1 Ge and 2 Al).", "A learned potential (PET-OMat) gave DFT its first guesses, and found no other low minimum by pushing the atoms around this pair, leaving aside any in which it goes back. Also relaxed: Al–Ge (2.51 Å), 0.09 eV higher; Al–La (3.33 Å), 3.00 eV higher; Al–La (5.48 Å), 4.57 eV higher; Ge–La (5.47 Å), 4.87 eV higher; Ge–La (5.39 Å) from its first guess, 4.91 eV higher; Ge–La (5.39 Å) from a pushed guess, 5.01 eV higher; Al–La (6.15 Å), 5.21 eV higher. Part of that comparison is only on the relaxation's coarser k-points. Al–La (3.29 Å), Ge–La (3.29 Å) and Ge–La (3.33 Å) don't count, since on relaxing one of the two atoms goes back to its own site. Further pairs were relaxed only with that potential, which puts Al–La (5.38 Å) and Ge–La (6.14 Å) higher, though it can misrank them."]}, "run_times": {"this_property": ["The learned potential PET-OMat, relaxations of a supercell with an antisite pair, 2 runs (54 atoms, 6 defect positions): 52 to 56 s each on 16 vCPUs.", "r²SCAN relaxation in a fixed cell, 14 runs (54 atoms, 16 k-points): from 42 s (4 steps) to 5.7 min (13 steps) on 16 vCPUs, summing to 36 min.", "r²SCAN single point, 2 runs (6 atoms): 4 s (144 k-points) and 19 s (1,125 k-points) on 4 vCPUs (AMD EPYC).", "r²SCAN single point, 3 runs (54 atoms, 5×5×5 k-mesh): 2.6 to 3.7 min each on 16 vCPUs, summing to 9.9 min.", "Together these used 13 vCPU-hours.", "Its runs, timed or not, include those on the perfect crystal."]}}